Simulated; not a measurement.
{"formula": "Hf", "space_group": "Im-3m", "property": "electron–phonon coupling and superconductivity", "method": {"name": "An attempt at harmonic phonons and their coupling to the electrons by linear response in r²SCAN, without spin–orbit coupling", "program": "dft", "known_error": "In our tests, several metals that have been made had an imaginary phonon in PBEsol, and of the 48 that didn't, three had one in r²SCAN."}, "notes": ["The remaining notes are on the crystal's structure and ground state.", "A real form can lie above another if it is made at high pressure or temperature. DFT can also misrank two forms, as r²SCAN puts rutile above anatase, and hcp Co above bcc."], "values": {"electron_phonon_coupling_lambda": null, "superconducting_temperature_K": null}, "structure": {"cell": {"a": 3.539}, "sites": [["Hf", "2a", 0, 0, 0]], "relaxed_in": "r²SCAN", "starting_structure": "a calculated one from the Materials Project"}, "ground_state": {"method": "r²SCAN", "program": "dft", "energy_above_hull_meV_per_atom": 208, "magnetic_order": "none"}, "notes_on_the_results": {"notes": ["No value is given. In r²SCAN it has an imaginary harmonic phonon, of 11.6i meV at q = (0.4, 0.4, 0) in the reciprocal axes of the cell that is given. The crystal may distort, or be held by its atoms' own motion, or the functional may be wrong. In that phonon, Hf has 100% of the atoms' mean square displacement. Of the mean square motion between Hf and its nearest neighbours (Hf), nearly all is across the bonds.", "The remaining notes are on the crystal's structure and ground state.", "Another structure of this formula, a measured one (COD 1539076) in space group P6_3/mmc, lies 208 meV per atom below the crystal."]}, "run_times": {"this_property": ["r²SCAN single point (1 atom, 8×8×8 k-mesh): 4 s on 4 vCPUs (Intel Xeon).", "r²SCAN relaxation, 2 runs (1 atom, 4 steps): 8 s (16×16×16 k-mesh) and 10 s (8,788 k-points) on 4 vCPUs (Intel Xeon).", "r²SCAN DFPT electron–phonon coupling with its ground state, Boltzmann resistivity and Eliashberg equations, stopped early after an imaginary phonon (1 atom, 15×15×15 k-mesh, 5×5×5 q-mesh): 56 s on 16 vCPUs (Intel Xeon).", "Together these used 16 vCPU-minutes."]}}